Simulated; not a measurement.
{"material": "amorphous Mg₀.₆Al₀.₄O₁.₂ on 3C-SiC", "family": "amorphous insulators on silicon, germanium and other cubic channels", "design": {"channel": "3C-SiC", "host": "Mg", "guest": "Al", "share": 0.4, "nitrogen": 0}, "what": "one periodic stack of amorphous Mg₀.₆Al₀.₄O₁.₂ and 3C-SiC(001), with two interfaces", "formula": "Al18Mg27C60O74Si70", "method": "A stack is periodic, with two abrupt interfaces on 3C-SiC(001), and has no native oxide, interlayer, hydrogen or fixed charge. Both of the channel's faces end in Si. The insulator has just enough extra anions to take the electrons of the faces' cut bonds. The insulator was melted and quenched between the faces by the learned potential PET-MAD, with every mass set to 25 u, under restraints that keep the channel whole, its back bonds free of anions, the anions apart and the film unpolarised. Then r²SCAN relaxed it for up to about eight steps at one k-point, with the channel's inner planes held, and lined up the two sides by the potentials at their atoms. The insulator's edges are medians over 6 cells of the glass alone, which PET-MAD quenched and r²SCAN relaxed. They are from PBE0 with 1/ε∞ of exact exchange, in one snapshot of PET-MAD's zero-point and 300 K vibrations. The channel's edges are HSE06's at r²SCAN's lattice, with the valence edge raised as spin–orbit coupling raises r²SCAN's. The code is our DFT code, but for the channel's lattice and spin–orbit shift and the glass's ε∞, which are VASP's.", "check_against_measurements": {"summary": "This method failed its check, against internal photoemission from one group on 12 channels and photoemission from seven groups on silicon. Between channels, a change in the insulator's conduction edge over the channel's valence edge was 0.68 eV off (root mean square), where 0.5 was allowed and predicting no change gives 0.70. A change of insulator was 0.69 eV off for electrons, against 0.64, and 0.87 for holes, against 0.92. Without silica, both were about twice as far off as predicting no change. Against internal photoemission, the conduction edges of insulators other than silica lay 0.5 eV too low on silicon, on average, and 0.5 eV too high on germanium. Barriers for holes were 0.7 eV too high on average, and Al₂O₃'s and HfO₂'s on silicon 0.9 to 2.3 eV too high. Nine of the alloy channels weren't compared, SiGe among them. The channel's gap, which the barrier for electrons subtracts, is unchecked, as are the density, the permittivity and the bonds.", "properties": {}}, "caveats": ["The potential feels no long-range field, and it sets where the ions near the interface end up, and so the interface's dipole. Melting eight pairs again in r²SCAN moved their mean barriers by up to 0.7 eV, and the standard errors leave that out.", "A stack has a gap if r²SCAN gives it over 0.3 eV at its one k-point. The others are averaged in, and the mean is unsound if they are the majority.", "By our own rule, a cell is partly crystallised if its cations' strongest Bragg peak is over half a perfect crystal's. Glassy ones have 0.15 to 0.4 of it, and some lie between.", "The hybrid's gaps of these glasses can miss those of real films by about 2 eV either way. Silica's is 9.9 eV against a measured 8.9 (Afanas'ev and Stesmans, 2000)."], "this_stack": {"electron_barrier_ev": 2.004, "hole_barrier_ev": 2.174, "r2scan_gap_at_one_k_point_ev": 2.386}, "mean_of_all_stacks": {"electron_barrier_ev": 2.461, "hole_barrier_ev": 1.717, "percent_with_a_gap": 100.0}, "partly_crystallised": false, "strongest_bragg_peak_of_the_cations": 0.173, "mean_atom_of_the_channel_faces": {"bonds_to_insulator_anions": 2.15, "bonds_to_insulator_cations": 0.1, "bonds_along_the_face": 0.0, "share_with_under_four_bonds": 0.0}, "largest_force_left_ev_angstrom": 0.086, "quench_ps": 13.8, "structure_from_learned_potential": {"lattice_angstrom": [[8.708, 4.354, 0.0], [-4.354, 8.708, 0.0], [0.0, 0.0, 30.134]], "sites_fractional": [["Si", 0.0105, 0.001, 0.4285], ["Si", 0.2887, 0.0917, 0.4287], ["Si", 0.1876, 0.3931, 0.4283], ["Si", 0.4702, 0.5012, 0.4365], ["Si", 0.3799, 0.795, 0.4316], ["Si", 0.7174, 0.9302, 0.4424], ["Si", 0.5948, 0.2074, 0.439], ["Si", 0.9096, 0.2995, 0.4293], ["Si", 0.8261, 0.6007, 0.4402], ["Si", 0.1034, 0.7012, 0.428], ["C", 0.2476, 0.2461, 0.395], ["C", 0.3463, 0.9454, 0.3951], ["C", 0.4426, 0.6477, 0.398], ["C", 0.5457, 0.3551, 0.4017], ["C", 0.6478, 0.0562, 0.4001], ["C", 0.7464, 0.753, 0.4059], ["C", 0.8527, 0.4536, 0.3982], ["C", 0.9549, 0.1499, 0.3944], ["C", 0.0527, 0.8503, 0.394], ["C", 0.1488, 0.5471, 0.3947], ["Si", 0.1002, 0.1993, 0.3586], ["Si", 0.1997, 0.8991, 0.3586], ["Si", 0.2989, 0.5984, 0.3596], ["Si", 0.4011, 0.3, 0.3613], ["Si", 0.5018, 0.9996, 0.362], ["Si", 0.6005, 0.7006, 0.3645], ["Si", 0.6988, 0.4027, 0.3629], ["Si", 0.7978, 0.1009, 0.3613], ["Si", 0.8953, 0.8002, 0.3624], ["Si", 0.9977, 0.5001, 0.3598], ["C", 0.15, 0.05, 0.3251], ["C", 0.45, 0.15, 0.3251], ["C", 0.35, 0.45, 0.3251], ["C", 0.65, 0.55, 0.3251], ["C", 0.55, 0.85, 0.3251], ["C", 0.85, 0.95, 0.3251], ["C", 0.75, 0.25, 0.3251], ["C", 0.05, 0.35, 0.3251], ["C", 0.95, 0.65, 0.3251], ["C", 0.25, 0.75, 0.3251], ["Si", 0.0, 0.0, 0.289], ["Si", 0.3, 0.1, 0.289], ["Si", 0.2, 0.4, 0.289], ["Si", 0.5, 0.5, 0.289], ["Si", 0.4, 0.8, 0.289], ["Si", 0.7, 0.9, 0.289], ["Si", 0.6, 0.2, 0.289], ["Si", 0.9, 0.3, 0.289], ["Si", 0.8, 0.6, 0.289], ["Si", 0.1, 0.7, 0.289], ["C", 0.25, 0.25, 0.2529], ["C", 0.35, 0.95, 0.2529], ["C", 0.45, 0.65, 0.2529], ["C", 0.55, 0.35, 0.2529], ["C", 0.65, 0.05, 0.2529], ["C", 0.75, 0.75, 0.2529], ["C", 0.85, 0.45, 0.2529], ["C", 0.95, 0.15, 0.2529], ["C", 0.05, 0.85, 0.2529], ["C", 0.15, 0.55, 0.2529], ["Si", 0.1, 0.2, 0.2167], ["Si", 0.2, 0.9, 0.2167], ["Si", 0.3, 0.6, 0.2167], ["Si", 0.4, 0.3, 0.2167], ["Si", 0.5, 1.0, 0.2167], ["Si", 0.6, 0.7, 0.2167], ["Si", 0.7, 0.4, 0.2167], ["Si", 0.8, 0.1, 0.2167], ["Si", 0.9, 0.8, 0.2167], ["Si", 1.0, 0.5, 0.2167], ["C", 0.15, 0.05, 0.1806], ["C", 0.45, 0.15, 0.1806], ["C", 0.35, 0.45, 0.1806], ["C", 0.65, 0.55, 0.1806], ["C", 0.55, 0.85, 0.1806], ["C", 0.85, 0.95, 0.1806], ["C", 0.75, 0.25, 0.1806], ["C", 0.05, 0.35, 0.1806], ["C", 0.95, 0.65, 0.1806], ["C", 0.25, 0.75, 0.1806], ["Si", 0.0, 0.0, 0.1445], ["Si", 0.3, 0.1, 0.1445], ["Si", 0.2, 0.4, 0.1445], ["Si", 0.5, 0.5, 0.1445], ["Si", 0.4, 0.8, 0.1445], ["Si", 0.7, 0.9, 0.1445], ["Si", 0.6, 0.2, 0.1445], ["Si", 0.9, 0.3, 0.1445], ["Si", 0.8, 0.6, 0.1445], ["Si", 0.1, 0.7, 0.1445], ["C", 0.25, 0.25, 0.1084], ["C", 0.35, 0.95, 0.1084], ["C", 0.45, 0.65, 0.1084], ["C", 0.55, 0.35, 0.1084], ["C", 0.65, 0.05, 0.1084], ["C", 0.75, 0.75, 0.1084], ["C", 0.85, 0.45, 0.1084], ["C", 0.95, 0.15, 0.1084], ["C", 0.05, 0.85, 0.1084], ["C", 0.15, 0.55, 0.1084], ["Si", 0.0998, 0.2013, 0.071], ["Si", 0.2009, 0.8984, 0.0742], ["Si", 0.3006, 0.5976, 0.0728], ["Si", 0.4004, 0.3008, 0.0727], ["Si", 0.4992, 0.002, 0.0737], ["Si", 0.5988, 0.6989, 0.0712], ["Si", 0.7018, 0.4035, 0.0694], ["Si", 0.8019, 0.1014, 0.0732], ["Si", 0.8983, 0.7995, 0.0738], ["Si", 0.9972, 0.4967, 0.0695], ["C", 0.1519, 0.0448, 0.0379], ["C", 0.4512, 0.1497, 0.0366], ["C", 0.3507, 0.4484, 0.037], ["C", 0.6464, 0.5534, 0.0297], ["C", 0.548, 0.8552, 0.0374], ["C", 0.8505, 0.9498, 0.0379], ["C", 0.7571, 0.2477, 0.0342], ["C", 0.0511, 0.3467, 0.0288], ["C", 0.9418, 0.6536, 0.0359], ["C", 0.2496, 0.7507, 0.038], ["Si", 0.0069, 0.9815, 0.0043], ["Si", 0.3003, 0.0951, 0.0024], ["Si", 0.2207, 0.3976, 0.9938], ["Si", 0.4812, 0.498, 0.994], ["Si", 0.3979, 0.8071, 0.003], ["Si", 0.6951, 0.9141, 0.0035], ["Si", 0.6033, 0.1973, 0.002], ["Si", 0.9061, 0.2681, 0.9933], ["Si", 0.7917, 0.6332, 0.9952], ["Si", 0.0969, 0.6996, 0.005], ["O", 0.7464, 0.6624, 0.8226], ["O", 0.7884, 0.9606, 0.6134], ["O", 0.3415, 0.2265, 0.547], ["Mg", 0.987, 0.9528, 0.6136], ["Al", 0.477, 0.1122, 0.5209], ["Mg", 0.1758, 0.8901, 0.8913], ["O", 0.5059, 0.8748, 0.7047], ["O", 0.4579, 0.4106, 0.6482], ["Mg", 0.7794, 0.9102, 0.8734], ["O", 0.6249, 0.1363, 0.5594], ["O", 0.8371, 0.1268, 0.7707], ["O", 0.3807, 0.8774, 0.7938], ["Al", 0.2724, 0.0162, 0.5869], ["Al", 0.0675, 0.393, 0.8534], ["O", 0.764, 0.722, 0.715], ["O", 0.2858, 0.0386, 0.7163], ["O", 0.7769, 0.2377, 0.4556], ["Mg", 0.1921, 0.9124, 0.7661], ["Mg", 0.2354, 0.2752, 0.7599], ["O", 0.057, 0.8425, 0.9753], ["O", 0.022, 0.0365, 0.6731], ["O", 0.9855, 0.945, 0.8786], ["O", 0.1477, 0.4316, 0.7997], ["O", 0.522, 0.544, 0.4851], ["Al", 0.6963, 0.1142, 0.6135], ["O", 0.8021, 0.5173, 0.5778], ["O", 0.6227, 0.4798, 0.894], ["Al", 0.7924, 0.4486, 0.9107], ["Al", 0.7939, 0.4904, 0.8122], ["Al", 0.5984, 0.7267, 0.6916], ["O", 0.2117, 0.7025, 0.743], ["O", 0.8807, 0.9554, 0.4583], ["O", 0.244, 0.5991, 0.6363], ["Mg", 0.4043, 0.6957, 0.7693], ["O", 0.1456, 0.5623, 0.9774], ["O", 0.4671, 0.6142, 0.7131], ["Mg", 0.1387, 0.4255, 0.652], ["Mg", 0.9117, 0.0159, 0.7255], ["Al", 0.7114, 0.1706, 0.8094], ["O", 0.6842, 0.4526, 0.6946], ["O", 0.5634, 0.3329, 0.9722], ["O", 0.9748, 0.6599, 0.4582], ["Mg", 0.2996, 0.7222, 0.6856], ["Mg", 0.4344, 0.2531, 0.6107], ["Al", 0.8802, 0.3478, 0.5797], ["O", 0.1515, 0.3008, 0.7013], ["O", 0.5478, 0.1188, 0.6437], ["O", 0.4206, 0.1249, 0.4598], ["O", 0.3762, 0.2949, 0.8543], ["Mg", 0.4271, 0.3926, 0.5187], ["O", 0.895, 0.2322, 0.5357], ["O", 0.3206, 0.4326, 0.4592], ["O", 0.6514, 0.0543, 0.9749], ["Mg", 0.7013, 0.7964, 0.5959], ["Mg", 0.4604, 0.013, 0.7524], ["O", 0.6602, 0.0101, 0.4886], ["O", 0.4817, 0.8283, 0.4712], ["Mg", 0.0926, 0.5381, 0.747], ["O", 0.5992, 0.6779, 0.6354], ["O", 0.2909, 0.8717, 0.6269], ["O", 0.0515, 0.3444, 0.4578], ["O", 0.7737, 0.5354, 0.4856], ["Mg", 0.2657, 0.6046, 0.9265], ["Mg", 0.9812, 0.0593, 0.8174], ["O", 0.545, 0.4561, 0.567], ["Al", 0.5026, 0.4335, 0.7046], ["Mg", 0.412, 0.9981, 0.6644], ["Mg", 0.4851, 0.379, 0.8069], ["Al", 0.7411, 0.1669, 0.513], ["O", 0.0536, 0.3884, 0.5921], ["O", 0.336, 0.6883, 0.5572], ["O", 0.5496, 0.0834, 0.806], ["O", 0.8962, 0.5353, 0.7633], ["O", 0.2491, 0.2301, 0.9741], ["Mg", 0.6619, 0.4433, 0.6274], ["Mg", 0.4708, 0.3515, 0.9085], ["Mg", 0.8516, 0.7471, 0.7752], ["O", 0.0352, 0.7605, 0.5954], ["O", 0.2859, 0.7349, 0.8806], ["O", 0.4025, 0.9623, 0.547], ["Al", 0.2112, 0.7331, 0.5972], ["O", 0.5768, 0.2612, 0.4931], ["O", 0.9744, 0.5374, 0.6748], ["O", 0.2775, 0.1402, 0.6316], ["O", 0.6822, 0.3517, 0.8045], ["O", 0.7408, 0.7843, 0.9731], ["O", 0.4452, 0.5736, 0.8167], ["O", 0.1613, 0.4923, 0.8874], ["O", 0.79, 0.1112, 0.8587], ["Al", 0.6613, 0.5568, 0.5311], ["O", 0.1846, 0.113, 0.7968], ["O", 0.081, 0.2177, 0.8677], ["O", 0.4248, 0.3366, 0.7461], ["O", 0.346, 0.9494, 0.9758], ["O", 0.7794, 0.2737, 0.6205], ["Al", 0.8276, 0.5474, 0.7085], ["O", 0.3574, 0.4472, 0.9535], ["Mg", 0.5761, 0.6564, 0.8596], ["Al", 0.1716, 0.1315, 0.6807], ["Al", 0.4555, 0.7929, 0.5281], ["Mg", 0.2615, 0.5779, 0.8402], ["O", 0.1075, 0.0375, 0.5686], ["Al", 0.2503, 0.1671, 0.8499], ["Mg", 0.4347, 0.5758, 0.6072], ["O", 0.9638, 0.1114, 0.9724], ["O", 0.8573, 0.3046, 0.942], ["O", 0.8452, 0.5633, 0.951], ["O", 0.6199, 0.7321, 0.5432], ["O", 0.44, 0.6699, 0.9737], ["O", 0.5894, 0.857, 0.8683], ["Al", 0.4615, 0.9517, 0.8418], ["Mg", 0.9646, 0.5865, 0.6102], ["O", 0.9873, 0.8936, 0.7723], ["Mg", 0.9332, 0.1397, 0.9046], ["Mg", 0.1086, 0.2244, 0.5479], ["O", 0.3216, 0.0208, 0.8735], ["O", 0.2373, 0.7464, 0.4567], ["O", 0.1487, 0.0497, 0.4569], ["O", 0.8906, 0.4361, 0.8594]]}, "structure_after_r2scan": {"lattice_angstrom": [[8.708, 4.354, 0.0], [-4.354, 8.708, 0.0], [0.0, 0.0, 30.134]], "sites_fractional": [["Si", 0.0106, 0.0011, 0.429], ["Si", 0.2897, 0.0918, 0.4293], ["Si", 0.1894, 0.3934, 0.4286], ["Si", 0.472, 0.5014, 0.437], ["Si", 0.3821, 0.7949, 0.4319], ["Si", 0.7168, 0.9307, 0.443], ["Si", 0.5976, 0.2091, 0.4389], ["Si", 0.9114, 0.3, 0.4293], ["Si", 0.8273, 0.6006, 0.4402], ["Si", 0.1047, 0.7015, 0.4285], ["C", 0.2484, 0.2461, 0.3952], ["C", 0.3471, 0.9456, 0.3954], ["C", 0.4433, 0.6475, 0.3982], ["C", 0.5464, 0.3559, 0.4017], ["C", 0.6481, 0.0566, 0.4003], ["C", 0.7469, 0.7532, 0.4062], ["C", 0.8534, 0.4537, 0.3982], ["C", 0.9555, 0.1498, 0.3945], ["C", 0.0535, 0.8506, 0.3944], ["C", 0.1497, 0.5474, 0.395], ["Si", 0.1009, 0.1992, 0.3588], ["Si", 0.2003, 0.8993, 0.359], ["Si", 0.2996, 0.5986, 0.36], ["Si", 0.4015, 0.3002, 0.3616], ["Si", 0.502, 0.9997, 0.3623], ["Si", 0.6008, 0.7006, 0.3648], ["Si", 0.6993, 0.4028, 0.3631], ["Si", 0.7984, 0.1009, 0.3616], ["Si", 0.8961, 0.8004, 0.3629], ["Si", 0.9985, 0.5004, 0.3601], ["C", 0.15, 0.05, 0.3251], ["C", 0.45, 0.15, 0.3251], ["C", 0.35, 0.45, 0.3251], ["C", 0.65, 0.55, 0.3251], ["C", 0.55, 0.85, 0.3251], ["C", 0.85, 0.95, 0.3251], ["C", 0.75, 0.25, 0.3251], ["C", 0.05, 0.35, 0.3251], ["C", 0.95, 0.65, 0.3251], ["C", 0.25, 0.75, 0.3251], ["Si", 0.0, 0.0, 0.289], ["Si", 0.3, 0.1, 0.289], ["Si", 0.2, 0.4, 0.289], ["Si", 0.5, 0.5, 0.289], ["Si", 0.4, 0.8, 0.289], ["Si", 0.7, 0.9, 0.289], ["Si", 0.6, 0.2, 0.289], ["Si", 0.9, 0.3, 0.289], ["Si", 0.8, 0.6, 0.289], ["Si", 0.1, 0.7, 0.289], ["C", 0.25, 0.25, 0.2529], ["C", 0.35, 0.95, 0.2529], ["C", 0.45, 0.65, 0.2529], ["C", 0.55, 0.35, 0.2529], ["C", 0.65, 0.05, 0.2529], ["C", 0.75, 0.75, 0.2529], ["C", 0.85, 0.45, 0.2529], ["C", 0.95, 0.15, 0.2529], ["C", 0.05, 0.85, 0.2529], ["C", 0.15, 0.55, 0.2529], ["Si", 0.1, 0.2, 0.2167], ["Si", 0.2, 0.9, 0.2167], ["Si", 0.3, 0.6, 0.2167], ["Si", 0.4, 0.3, 0.2167], ["Si", 0.5, 1.0, 0.2167], ["Si", 0.6, 0.7, 0.2167], ["Si", 0.7, 0.4, 0.2167], ["Si", 0.8, 0.1, 0.2167], ["Si", 0.9, 0.8, 0.2167], ["Si", 1.0, 0.5, 0.2167], ["C", 0.15, 0.05, 0.1806], ["C", 0.45, 0.15, 0.1806], ["C", 0.35, 0.45, 0.1806], ["C", 0.65, 0.55, 0.1806], ["C", 0.55, 0.85, 0.1806], ["C", 0.85, 0.95, 0.1806], ["C", 0.75, 0.25, 0.1806], ["C", 0.05, 0.35, 0.1806], ["C", 0.95, 0.65, 0.1806], ["C", 0.25, 0.75, 0.1806], ["Si", 0.0, 0.0, 0.1445], ["Si", 0.3, 0.1, 0.1445], ["Si", 0.2, 0.4, 0.1445], ["Si", 0.5, 0.5, 0.1445], ["Si", 0.4, 0.8, 0.1445], ["Si", 0.7, 0.9, 0.1445], ["Si", 0.6, 0.2, 0.1445], ["Si", 0.9, 0.3, 0.1445], ["Si", 0.8, 0.6, 0.1445], ["Si", 0.1, 0.7, 0.1445], ["C", 0.25, 0.25, 0.1084], ["C", 0.35, 0.95, 0.1084], ["C", 0.45, 0.65, 0.1084], ["C", 0.55, 0.35, 0.1084], ["C", 0.65, 0.05, 0.1084], ["C", 0.75, 0.75, 0.1084], ["C", 0.85, 0.45, 0.1084], ["C", 0.95, 0.15, 0.1084], ["C", 0.05, 0.85, 0.1084], ["C", 0.15, 0.55, 0.1084], ["Si", 0.0998, 0.2013, 0.0708], ["Si", 0.2011, 0.8984, 0.074], ["Si", 0.3008, 0.5975, 0.0727], ["Si", 0.4005, 0.301, 0.0725], ["Si", 0.4993, 0.0019, 0.0735], ["Si", 0.5992, 0.6986, 0.071], ["Si", 0.7021, 0.4029, 0.0692], ["Si", 0.8022, 0.1012, 0.073], ["Si", 0.8986, 0.7992, 0.0737], ["Si", 0.9978, 0.4964, 0.0695], ["C", 0.1522, 0.0449, 0.0381], ["C", 0.4515, 0.1498, 0.0369], ["C", 0.3514, 0.4488, 0.0373], ["C", 0.6474, 0.5528, 0.0299], ["C", 0.5482, 0.855, 0.0377], ["C", 0.8508, 0.9495, 0.0382], ["C", 0.7579, 0.2475, 0.0343], ["C", 0.0516, 0.347, 0.0291], ["C", 0.9432, 0.6531, 0.0364], ["C", 0.2501, 0.7504, 0.0381], ["Si", 0.007, 0.9817, 0.0047], ["Si", 0.3006, 0.0956, 0.0028], ["Si", 0.222, 0.3984, 0.994], ["Si", 0.4825, 0.4978, 0.9943], ["Si", 0.3983, 0.8075, 0.0032], ["Si", 0.6958, 0.9127, 0.0038], ["Si", 0.6041, 0.1965, 0.0022], ["Si", 0.9078, 0.2687, 0.9936], ["Si", 0.794, 0.6317, 0.9958], ["Si", 0.0973, 0.6992, 0.005], ["O", 0.7609, 0.6645, 0.8229], ["O", 0.8011, 0.9572, 0.612], ["O", 0.3502, 0.2194, 0.548], ["Mg", 0.9998, 0.9506, 0.6136], ["Al", 0.4865, 0.1064, 0.5202], ["Mg", 0.1873, 0.8953, 0.8907], ["O", 0.5081, 0.8632, 0.7056], ["O", 0.4722, 0.405, 0.6484], ["Mg", 0.791, 0.9146, 0.8729], ["O", 0.6315, 0.1384, 0.5604], ["O", 0.8531, 0.1319, 0.7724], ["O", 0.3925, 0.8781, 0.7948], ["Al", 0.2835, 0.0211, 0.5859], ["Al", 0.0797, 0.3945, 0.8528], ["O", 0.7738, 0.7168, 0.7154], ["O", 0.2979, 0.0382, 0.7165], ["O", 0.7795, 0.2383, 0.456], ["Mg", 0.2043, 0.9117, 0.7661], ["Mg", 0.2488, 0.273, 0.7599], ["O", 0.0564, 0.8424, 0.9763], ["O", 0.0355, 0.0367, 0.6732], ["O", 0.9968, 0.9497, 0.8787], ["O", 0.1604, 0.4311, 0.7993], ["O", 0.5244, 0.5421, 0.4858], ["Al", 0.7094, 0.1105, 0.6136], ["O", 0.8115, 0.517, 0.5785], ["O", 0.633, 0.4832, 0.8947], ["Al", 0.8031, 0.4507, 0.9106], ["Al", 0.8068, 0.4923, 0.8125], ["Al", 0.6084, 0.719, 0.6923], ["O", 0.2244, 0.7021, 0.7437], ["O", 0.8802, 0.9567, 0.4588], ["O", 0.2576, 0.598, 0.6373], ["Mg", 0.4191, 0.6978, 0.769], ["O", 0.1476, 0.5618, 0.9776], ["O", 0.4796, 0.6053, 0.714], ["Mg", 0.1519, 0.4228, 0.6516], ["Mg", 0.9275, 0.0236, 0.7264], ["Al", 0.7236, 0.1739, 0.81], ["O", 0.6982, 0.4472, 0.6953], ["O", 0.5655, 0.3324, 0.9727], ["O", 0.9757, 0.66, 0.4584], ["Mg", 0.315, 0.7211, 0.6864], ["Mg", 0.4541, 0.2461, 0.6108], ["Al", 0.889, 0.3472, 0.5799], ["O", 0.165, 0.2999, 0.7014], ["O", 0.5641, 0.1103, 0.6455], ["O", 0.4205, 0.1241, 0.4607], ["O", 0.3898, 0.296, 0.8542], ["Mg", 0.4325, 0.3883, 0.5193], ["O", 0.9006, 0.2323, 0.5355], ["O", 0.3223, 0.4317, 0.4597], ["O", 0.6515, 0.053, 0.9757], ["Mg", 0.7118, 0.7922, 0.5963], ["Mg", 0.4716, 0.0124, 0.7527], ["O", 0.6604, 0.0115, 0.4894], ["O", 0.4868, 0.8259, 0.4712], ["Mg", 0.1059, 0.536, 0.7458], ["O", 0.6103, 0.6727, 0.6358], ["O", 0.3013, 0.8729, 0.6261], ["O", 0.053, 0.3444, 0.4578], ["O", 0.7756, 0.5341, 0.4855], ["Mg", 0.271, 0.6068, 0.9268], ["Mg", 0.9953, 0.0617, 0.8177], ["O", 0.5546, 0.4524, 0.5669], ["Al", 0.5166, 0.4262, 0.7049], ["Mg", 0.4231, 0.9929, 0.6644], ["Mg", 0.4964, 0.3827, 0.8068], ["Al", 0.7451, 0.1695, 0.5134], ["O", 0.0628, 0.3863, 0.5922], ["O", 0.3462, 0.6835, 0.5577], ["O", 0.5652, 0.0811, 0.8059], ["O", 0.91, 0.5348, 0.7639], ["O", 0.2492, 0.2311, 0.9748], ["Mg", 0.6738, 0.4427, 0.6281], ["Mg", 0.4803, 0.356, 0.9083], ["Mg", 0.8659, 0.7467, 0.7745], ["O", 0.048, 0.7578, 0.5966], ["O", 0.2927, 0.7378, 0.8812], ["O", 0.4124, 0.9586, 0.547], ["Al", 0.2237, 0.732, 0.5979], ["O", 0.5797, 0.26, 0.4931], ["O", 0.9879, 0.5352, 0.6756], ["O", 0.2927, 0.1396, 0.632], ["O", 0.6938, 0.3547, 0.8051], ["O", 0.7414, 0.7818, 0.9742], ["O", 0.4563, 0.5767, 0.8172], ["O", 0.173, 0.4941, 0.8867], ["O", 0.7984, 0.1158, 0.86], ["Al", 0.6663, 0.5553, 0.5312], ["O", 0.1975, 0.1126, 0.7974], ["O", 0.0945, 0.2202, 0.8681], ["O", 0.4394, 0.3301, 0.7467], ["O", 0.3459, 0.9499, 0.9764], ["O", 0.79, 0.2714, 0.6207], ["Al", 0.8406, 0.5432, 0.7092], ["O", 0.3612, 0.4476, 0.9536], ["Mg", 0.5895, 0.6585, 0.8594], ["Al", 0.1859, 0.1309, 0.6804], ["Al", 0.4631, 0.7894, 0.5282], ["Mg", 0.2706, 0.5842, 0.8394], ["O", 0.1168, 0.0389, 0.5692], ["Al", 0.2637, 0.169, 0.85], ["Mg", 0.4449, 0.5706, 0.6076], ["O", 0.9648, 0.1116, 0.9729], ["O", 0.8635, 0.3063, 0.9421], ["O", 0.8519, 0.5631, 0.952], ["O", 0.6275, 0.7303, 0.5436], ["O", 0.4411, 0.6702, 0.9744], ["O", 0.6015, 0.8581, 0.8689], ["Al", 0.4743, 0.9535, 0.8423], ["Mg", 0.9761, 0.5847, 0.6108], ["O", 0.9992, 0.8959, 0.7726], ["Mg", 0.9444, 0.1431, 0.9045], ["Mg", 0.1142, 0.2227, 0.5472], ["O", 0.3357, 0.0242, 0.8742], ["O", 0.2391, 0.7466, 0.4569], ["O", 0.1487, 0.0501, 0.4571], ["O", 0.9029, 0.4386, 0.8598]]}, "definitions": "The barrier for holes is the channel's valence edge less the insulator's, and that for electrons is the insulator's conduction edge less the channel's. By our own rule, the glass's valence edge passes over one filled level for every 20 anions, which in oxides usually puts it 0.2 to 0.7 eV under the highest, and with nitrogen can put it further. Its conduction edge passes over up to as many empty levels that are spread over fewer than ten atoms.", "run_times": ["r²SCAN and HSE06 on the channel's crystal in our DFT code (8 atoms): 9 s on 16 vCPUs (AMD EPYC).", "melt, quench and vibrations of the glass with PET-MAD, 6 runs (132 atoms): 1,480 to 3,333 s each on 4 vCPUs (AMD EPYC, Intel Xeon).", "r²SCAN relaxation of the glass in our DFT code, 6 runs (132 atoms): 103 to 296 s each on 16 vCPUs (AMD EPYC).", "levels of the glass in our DFT code, once with HSE06 and twice with dielectric-dependent PBE0, 6 runs (132 atoms): 271 to 443 s each on 16 vCPUs (AMD EPYC).", "melt and quench of the insulator on the channel with PET-MAD, 10 runs (249 atoms): 792 to 1,650 s each on 16 vCPUs (AMD EPYC, Intel Xeon).", "r²SCAN relaxation of the stack in our DFT code, 10 runs (249 atoms): 67 to 174 s each on 16 vCPUs (AMD EPYC, Intel Xeon)."]}